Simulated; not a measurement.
{"formula": "In3VO7", "space_group": "Cmcm", "property": "spin–orbit splittings at the band edges", "method": {"name": "r²SCAN with spin–orbit coupling", "program": "dft", "known_error": "In our tests on 11 semiconductors with no atom heavier than tellurium, r²SCAN's split-off energies were typically 5% under the measured ones (in Carrier and Wei, arXiv:cond-mat/0403409), while its gaps are usually too narrow, and its spin splittings have had only one test against measurement (Sakano et al., arXiv:1205.3005)."}, "notes": ["The bands, and so the gap, were made self-consistent with spin–orbit coupling, with no atom moved.", "The crystal has an inversion, which with time reversal keeps every level twofold, so no band's spins are split.", "Coordinates of k are in the reciprocal axes of the conventional cell.", "The remaining notes are on the crystal's structure and ground state.", "The gap in r²SCAN is typically 20 to 30% too narrow, by our tests."], "values": {"r²SCAN_gap_without_the_coupling_eV": 1.73, "r²SCAN_gap_with_the_coupling_eV": 1.72, "valence_top_at": "near k = (0, 0, 0.42)", "conduction_bottom_at": "zone-boundary point k = (1, 0, 0)", "valence_spin_splitting_meV": 0, "valence_spin_splitting_coefficient_α_eV_Å": 0, "conduction_spin_splitting_meV": 0, "conduction_spin_splitting_coefficient_α_eV_Å": 0}, "structure": {"cell": {"a": 10.263, "b": 7.384, "c": 6.953}, "sites": [["In", "4c", 0, 0.4403, 0.25], ["In", "8d", 0.25, 0.25, 0], ["V", "4c", 0, 0.9779, 0.25], ["O", "4a", 0, 0, 0], ["O", "8e", 0.3652, 0, 0], ["O", "8g", 0.1268, 0.1952, 0.25], ["O", "8g", 0.1326, 0.8257, 0.25]], "relaxed_in": "r²SCAN", "starting_structure": "a calculated one from the Alexandria database"}, "ground_state": {"method": "r²SCAN", "program": "dft", "energy_above_hull_meV_per_atom": 66, "magnetic_order": "none"}, "notes_on_the_results": {"notes": ["Without the coupling, neither edge is a threefold level that lies clear of the other bands, so no split-off energy is given."]}, "run_times": {"this_property": ["r²SCAN+SOC single point with band energies (22 atoms, 36 k-points, with a search for the band edges over many further k-points): 17 s on 16 vCPUs (AMD EPYC)."]}}